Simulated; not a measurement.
{"formula": "Ba2ZnWO6", "space_group": "Fm-3m", "property": "relaxed structure and ground state", "method": {"name": "vdW-DF-cx", "program": "VASP 6.6.1", "in_general": "The crystal is relaxed with density functional theory in VASP, a plane-wave PAW code, using vdW-DF-cx, a nonlocal van der Waals functional, with spin. DFT starts from a learned potential's guess (PET-MAD or PET-OMat) where that lies near the starting structure, and from the starting structure too where the guess goes far. A few collinear magnetic orders are tried wherever a moment survives, and the relaxation keeps the starting symmetry unless such an order lowers it. All this is at 0 K, for perfectly ordered crystals, without zero-point energy, spin–orbit coupling or a Hubbard U. VASP gives the energies, forces and stresses, and our own optimiser moves the atoms and the cell, with the stress corrected for the finite cutoff."}, "values": {"volume_Å3_per_atom": 13.27, "density_g_per_cm3": 7.76, "formation_energy_eV_per_atom": -2.619, "band_gap_eV": 2.99, "least_direct_gap_eV": 3.15, "magnetic_order": "none"}, "structure": {"cell": {"a": 8.097}, "sites": [["Ba", "8c", 0.25, 0.25, 0.25], ["Zn", "4a", 0, 0, 0], ["W", "4b", 0.5, 0.5, 0.5], ["O", "24e", 0.2616, 0, 0]], "relaxed_in": "vdW-DF-cx", "starting_structure": "a calculated one from the Materials Project", "before_relaxation": {"space_group": "Fm-3m", "cell": {"a": 8.261}, "sites": [["Ba", "8c", 0.25, 0.25, 0.25], ["Zn", "4a", 0, 0, 0], ["W", "4b", 0.5, 0.5, 0.5], ["O", "24e", 0.2623, 0, 0]]}}, "notes_on_the_results": {"notes": ["Relaxed Ba₂ZnWO₆: space group Fm-3m, 10 atoms in the primitive cell, 13.27 Å³ per atom, 7.76 g/cm³", "Neighbours: Ba has 12 O at 2.86 Å [BaO₁₂ cuboctahedron]. Zn has 6 O at 2.12 Å [ZnO₆ octahedron]. W has 6 O at 1.93 Å [WO₆ octahedron]. O has 1 W at 1.93 Å, 1 Zn at 2.12 Å (W–O–Zn 180°) and 4 Ba at 2.86 Å. The shortest Ba–Zn distance is 3.51 Å and Ba–W 3.51 Å.", "Formation energy: −2.619 eV per atom, from bcc Ba (space group Im-3m), hcp Zn (space group P6_3/mmc), bcc W (space group Im-3m) and O₂ molecules.", "Magnetism: no moments survive from a start with parallel spins.", "Band gap (vdW-DF-cx): 2.99 eV, indirect, from a point near k = (0.45, 0.45, 0.04) to X. The least direct gap is 3.15 eV, at X. Here k is in the reciprocal axes of the conventional cell."]}, "run_times": {"this_calculation": ["VASP, vdW-DF-cx single point, 2 runs (10 atoms): 37 s (6×6×6 k-mesh) and 3.9 min (4×4×4 k-mesh, spin-polarised, light settings) on 16 vCPUs.", "The learned potential PET-OMat, finite-difference Hessian to precondition DFT's relaxation (10 atoms): 12 s on 4 vCPUs (AMD EPYC).", "VASP, vdW-DF-cx relaxation (10 atoms, 4×4×4 k-mesh, 3 steps): 79 s on 16 vCPUs (AMD EPYC).", "VASP, vdW-DF-cx single point with band energies (10 atoms, 4×4×4 k-mesh, bands at 65 k-points): 75 s on 16 vCPUs (AMD EPYC).", "Together these used 1.9 vCPU-hours."]}}